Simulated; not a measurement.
{"formula": "Cu2InGaO4", "space_group": "P-3m1", "property": "point defect", "of": {"defect": "In vacancy"}, "method": {"name": "HSE06 supercell at one k-point, with the atoms held where r²SCAN left them after a search in PBEsol, and corrected for its size", "program": "VASP 6.6.1, with our DFT code for the band gap and the permittivities, and pydefect 0.10.1 for the correction", "known_error": "This sort of defect wasn't checked systematically, but donors' levels deeper than 0.1 eV were 0.3 eV from measured ones on average, and anion vacancies' 0.5 eV; it binds localised holes less deeply than our study in r²SCAN, by up to 2 eV in the widest gaps."}, "notes": ["Charges from +1 to −3 were calculated, in a supercell of 96 atoms whose images lie 10.9 Å apart. There, at one mean-value k-point, away from Γ, VASP relaxed 22 defect structures with PBEsol, and then, with r²SCAN, the best at each charge that the defect held. A relaxation stops, often at its first step in the second functional, once it is predicted to gain under 4 meV more in the first or 8 meV in the second, and that gain is counted. One that runs out of steps may have up to 50 meV left. The size correction (after Kumagai and Oba) uses a static permittivity of 6.7 to 11.0 by axis.", "At a charge of −1 or above, the vacancy's holes can bond the anions around it in many ways. So further starting structures brought those anions together, or moved one towards the empty site. The most promising new structures, if any, were also relaxed in r²SCAN, and count where it finds them clearly lower. A still lower one isn't ruled out.", "The remaining notes are on the crystal's structure and ground state.", "r²SCAN binds monovalent Cu in oxides too weakly against divalent Cu and the metal, by about 0.1 eV for each Cu atom in our test against measurement. So it makes Cu₂O unstable against CuO and Cu, though the real one is stable.", "r²SCAN puts Cu's and Ag's filled d levels too high, so such a compound's gap is typically 0.8 to 1.5 eV too narrow, and can close."], "caution": "Some of these results are doubtful; see the notes after them.", "structure": {"cell": {"a": 3.132, "c": 11.548}, "sites": [["Cu", "2d", "1/3", "2/3", 0.2584], ["In", "1a", 0, 0, 0], ["Ga", "1b", 0, 0, 0.5], ["O", "2d", "1/3", "2/3", 0.0992], ["O", "2d", "1/3", "2/3", 0.4177]], "relaxed_in": "r²SCAN", "starting_structure": "a calculated one from the Open Quantum Materials Database"}, "values": {"host_band_gap_eV": 1.86, "stable_charges": null, "transition_levels": [{"charges": "0/-1", "above_valence_band_eV": null, "below_conduction_band_eV": null}, {"charges": "-1/-2", "above_valence_band_eV": null, "below_conduction_band_eV": null}, {"charges": "-2/-3", "above_valence_band_eV": 1.09, "below_conduction_band_eV": 0.78}]}, "ground_state": {"method": "r²SCAN", "program": "our DFT code", "energy_above_hull_meV_per_atom": 66, "magnetic_order": "none"}, "notes_on_the_results": {"notes": ["VASP then ran HSE06 on three of the defect's structures and on the perfect cell, with the atoms held. Those are the states that were stable in r²SCAN or might become so, and the hybrid hasn't tested any other charge. The valence-band top is the perfect cell's highest level, moved by r²SCAN's step from its k-point to the true top, and the gap of 1.9 eV is HSE06's by our DFT code.", "As the Fermi level rises through the gap, the defect's charge seems to go from 0 to −1, then −2, then −3. (0/−1) isn't settled: at a charge of 0, a further hole may well be held like the one before it, but this method can't show by how much. (−1/−2) isn't settled: at a charge of −1, a further hole may well be held like the one before it, but this method can't show by how much. (−2/−3) lies 1.09 eV above the valence-band top and 0.78 eV below the conduction-band bottom. It isn't known whether the defect can turn positive.", "Counting from the valence-band top, the study from r²SCAN's energies, in the same gap, has (0/−1) not settled; (−1/−2) not settled; (−2/−3) at 1.15 eV. That study's energy at a charge of −2 isn't plain r²SCAN's, whose self-interaction tends to spread a carrier. The trapped hole's energy is taken from its orbital, as calculated in the same structure without that carrier. Not all of that study's levels are settled.", "At a charge of −3, its 6 nearest O (at first 2.14 Å away) move about 0.1 Å outwards. At a charge of −2, with one unpaired electron and 55% of the atoms' spin on four Cu, its 6 nearest O (at first 2.14 Å away) move about 0.1 Å outwards.", "At a charge of −2 a carrier has a wide orbital, which in so small a cell gains up to 0.11 eV too much by exchange with itself, so it may be bound that much less. With self-interaction taken out, the study in r²SCAN traps a hole 1.15 eV from the valence-band top, at a charge of −2. Methods can differ by half an eV or more on such a carrier, even on one structure."]}, "run_times": {"this_property": ["Our DFT code, r²SCAN single point (8 atoms, 144 k-points): 7 s on 4 vCPUs (Intel Xeon Platinum 8488C).", "Our DFT code, HSE06 single point with band energies (8 atoms, 225 k-points, bands at 3 k-points): 48 s on 16 vCPUs (AMD EPYC).", "Our DFT code, r²SCAN single point with band energies (8 atoms, 225 k-points, bands at 4 k-points): 7 s on 4 vCPUs (AMD EPYC).", "Our DFT code, r²SCAN DFPT Γ-point phonons, permittivity and Born charges with their ground state (8 atoms, 225 k-points, further k-points of its own for the field's response): 33 s on 16 vCPUs (AMD EPYC).", "pydefect, finite-size charge corrections, 31 runs: 2 to 7 s each on 4 vCPUs, summing to 84 s.", "Its runs, timed or not, include those on the perfect crystal, and the semilocal search for the defect's structures."]}}